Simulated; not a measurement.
{"formula": "Gd2Zr2O5Se2", "space_group": "I4/mmm", "property": "orbital make-up of the electronic states", "method": {"name": "r²SCAN, with Löwdin's projections of the states", "program": "our DFT code", "known_error": "In our tests on 61 crystals, our DFT code and VASP agreed within 0.05 eV on a centre and 1 point on a share nine times in ten, but another choice of orbitals often changes a share by 10 to 60% of itself, and typically moves a centre by 0.1 eV, or by 0.3 for an early metal's d and 0.7 for a metal's p."}, "notes": ["Our DFT code projects the states on free atoms' orbitals, made orthogonal by Löwdin's method, and our own script averages over energy, so counts and shares are approximate.", "A shell's centre is the mean energy of the middle 80% of its filled states, over all its element's atoms, and its marks are the means around their 10% and 90% points. Its count includes its share of the bonds, so a formally empty shell has one too.", "What a shell has below the lowest energy that is counted, as in the 2s bands of N, O and F, is left out, so its count can be short.", "r²SCAN puts Gd's filled 4f states about 3 eV too high, and its empty ones too low.", "Energies are from the valence-band top, and states are counted down to −12 eV. A shell may have gaps between its marks, so its centre is a mean and needn't be a level. Weight in a distant band can pull a mark far out, and the centre too.", "The shares of the highest filled and the lowest empty state are means over any states that are degenerate with them. Those within 0.3 eV can differ, since a flatter band nearby can outweigh that state.", "The rest of the states lies in shells that aren't named, such as most elements' outer s, or in no orbital, as between the atoms. Most metals' empty p shells aren't projected on, so their neighbours' counts and shares take in part of that weight.", "The d shell of Gd is wide enough to take in part of the neighbours' states, so its weight in the filled states can be too high.", "These states are calculated without spin–orbit coupling, which would split Gd 4f and Se 4p.", "The remaining notes are on the crystal's structure and ground state.", "The gap in r²SCAN is typically 20 to 30% too narrow, by our tests.", "r²SCAN can choose the wrong magnetic order, or give one to a crystal that really has none."], "values": {"filled_shells": {"Gd 5d": {"electrons_per_atom": 1.5, "centre_eV": -3.25, "lower_mark_eV": -8.2, "upper_mark_eV": -1.0}, "Gd 4f": {"electrons_per_atom": 7.1, "centre_eV": -4.59, "lower_mark_eV": -4.8, "upper_mark_eV": -4.3}, "Zr 4d": {"electrons_per_atom": 1.8, "centre_eV": -5.1, "lower_mark_eV": -5.8, "upper_mark_eV": -3.5}, "O 2p": {"electrons_per_atom": 4.9, "centre_eV": -4.27, "lower_mark_eV": -5.7, "upper_mark_eV": -2.8}, "Se 4p": {"electrons_per_atom": 4.7, "centre_eV": -1.76, "lower_mark_eV": -3.8, "upper_mark_eV": -0.6}}, "shares_within_0.3_eV_of_the_valence_band_top_percent": {"Se 4p": 83, "Gd 5d": 7, "O 2p": 4, "Gd 4f": 3, "the rest": 3}, "shares_within_0.3_eV_of_the_conduction_band_bottom_percent": {"Gd 4f": 46, "Zr 4d": 38, "Gd 5d": 12, "O 2p": 2, "the rest": 2}, "shares_of_the_highest_filled_state_percent": {"Se 4p": 87, "Gd 5d": 4, "Gd 4f": 4, "O 2p": 3, "the rest": 2}, "shares_of_the_lowest_empty_state_percent": {"Zr 4d": 79, "Gd 5d": 11, "Gd 4f": 9, "the rest": 1}}, "structure": {"cell": {"a": 3.983, "c": 24.544}, "sites": [["Gd", "4e", 0, 0, 0.3335], ["Zr", "4e", 0, 0, 0.0797], ["O", "2a", 0, 0, 0], ["O", "8g", 0, 0.5, 0.1034], ["Se", "4e", 0, 0, 0.2064]], "relaxed_in": "r²SCAN", "starting_structure": "a calculated one from the Alexandria database"}, "ground_state": {"method": "r²SCAN", "program": "our DFT code", "energy_above_hull_meV_per_atom": 25, "magnetic_order": "antiferromagnetic"}, "run_times": {"this_property": ["Our DFT code, r²SCAN single point with density of states (22 atoms, 196 k-points, 1,372-point k-mesh for the density of states, spin-polarised): 9.0 min on 16 vCPUs (Intel Xeon)."]}}